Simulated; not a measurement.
{"formula": "MnGa2F6", "space_group": "C2/c", "property": "effective masses", "method": {"name": "r²SCAN+U without spin–orbit coupling or phonons, as the bare bands' conductivity masses, averaged over each edge's carriers at 300 K", "program": "The DFT code and BoltzTraP2 26.3.1"}, "notes": ["A carrier's mass is the harmonic mean over directions.", "The distance to the next band is the least at one k-point, among the states within 0.1 eV of the edge.", "The moments are held in their order, which a real crystal may have lost at 300 K. Another order, even of nearly the same energy, can halve or double a heavy mass.", "Values are capped at 50 mₑ. A heavier mass is only rough, and the interpolation's noise can make it far too light.", "These masses can depend strongly on the U, and with the same U two codes differed by a quarter in one of our tests. Real carriers in such a crystal may hop as small polarons, which are left out.", "The remaining notes are on the crystal's structure and ground state.", "In our tests on five chlorides and bromides, the gap in r²SCAN with a U was up to 1.5 eV too narrow. We have tested no fluoride, whose gap may be several eV too narrow.", "r²SCAN+U can choose the wrong magnetic order, or give one to a crystal that really has none."], "caution": "Some of these results are doubtful; see the notes after them.", "values": {"electron_mass_mₑ": 0.87, "electron_masses_by_direction_mₑ": {"at 4° from the normal to the ab plane": 0.75, "along b": 0.92, "at 4° from a": 0.99}, "electron_density_of_states_mass_mₑ": 1.4, "effective_density_of_conduction_states_at_300_K_per_cm3": 4e+19, "distance_to_the_next_conduction_band_of_its_spin_eV": 0.0, "hole_mass_mₑ": 19, "hole_masses_by_direction_mₑ": {"along c": 6.5, "along b": "over 50", "normal to the bc plane": "over 50"}, "hole_density_of_states_mass_mₑ": 20, "effective_density_of_valence_states_at_300_K_per_cm3": 2.3e+21, "distance_to_the_next_valence_band_of_its_spin_eV": 0.0}, "structure": {"cell": {"a": 10.929, "b": 7.982, "c": 6.862, "beta": 116.13}, "sites": [["Mn", "4e", 0, 0.2355, 0.25], ["Ga", "8f", 0.2125, 0.1708, 0.8358], ["F", "8f", 0.0713, 0.2527, 0.5903], ["F", "8f", 0.1428, 0.0415, 0.3032], ["F", "8f", 0.1608, 0.3851, 0.2614]], "relaxed_in": "r²SCAN+U (U = 1.7 eV on Mn)", "starting_structure": "a calculated one from the Alexandria database"}, "ground_state": {"method": "r²SCAN+U", "program": "dft", "energy_above_hull_meV_per_atom": 30, "magnetic_order": "antiferromagnetic"}, "notes_on_the_results": {"notes": ["Two bands of one spin meet at the conduction bottom.", "Holes: 6.47 mₑ along c, 260 along b and 560 normal to the bc plane, with a harmonic mean of 18.7. Their density-of-states mass, with all bands and valleys, is 20.3 mₑ. At the edge's own wavevector, the next band of its spin lies 0.01 eV lower. Among the states within 0.1 eV of the edge, that vertical distance falls to zero.", "The magnetic cell is twice as large as the crystal's primitive cell. That folds the bands, so the next band can be the same one, brought from another wavevector."], "on_the_method": {"known_error": "We have no test on magnets or on bands as narrow as its holes', whose masses depend strongly on the functional and the U, and whose real carriers often hop as small polarons."}}, "run_times": {"this_property": ["r²SCAN+U single point with band energies, 6 runs (36 atoms, 72 k-points, spin-polarised): from 24 s (bands at 1 k-point) to 3.1 min (bands at 320 k-points) on 16 vCPUs (AMD EPYC), summing to 11 min.", "BoltzTraP2, band interpolation and Boltzmann transport (36 atoms, 16 bands, 465 irreducible k-points): 5 s on 4 vCPUs (AMD EPYC).", "Together these used 2.9 vCPU-hours."]}}